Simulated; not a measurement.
{"formula": "ZnCr2S4", "space_group": "Fd-3m", "property": "surface energy and band edges", "of": {"face": "(1 1 0)", "termination": "half a plane of S, with half a plane of Cr at 0.14 Å, half a plane of S at 0.27 Å and ZnCrS2 at 1.90 Å beneath it as cut"}, "method": {"name": "r²SCAN on a slab, with HSE06 for the band edges that are marked so", "program": "dft", "known_error": "Magnets with a gap are untested, and on ten faces of other crystals ionisation energies were on average 0.8 eV too low in r²SCAN and 0.4 eV off in HSE06, and up to 1.7 and 1.1 too low."}, "notes": ["The slab was started in the crystal's magnetic order, and no other was tried at the face.", "The band edges are the crystal's own, and leave out the face's states in the gap.", "The moments are sizes, for each element's outermost atoms, however deep those lie. Each is within a sphere whose radius is about 0.4 of its atom's shortest bond, so a change in that bond at the face changes the value by that alone.", "The cut isn't flat, but goes round some atoms.", "The cut breaks 11.3 Cr–S (2.41 Å) and 2.8 Zn–S (2.33 Å) bonds per nm², for the two new faces together.", "The slab's atoms weren't shaken in DFT, so any distortion that orders the orbitals at the face may have been missed. In our tests with a U on six faces whose ions have a choice of orbitals, shaking lowered two surface energies, by 12 and 23%.", "The slab is bare and stoichiometric. A learned potential (PET-OMat) chose its cut and starting positions, from which r²SCAN relaxed it, with its middle held. A reconstruction may have been missed.", "The remaining notes are on the crystal's structure and ground state.", "r²SCAN can choose the wrong magnetic order, or give one to a crystal that really has none."], "caution": "Some of these results are doubtful; see the notes after them.", "structure": {"origin_choice": 2, "cell": {"a": 10.004}, "sites": [["Zn", "8a", 0.125, 0.125, 0.125], ["Cr", "16d", 0.5, 0.5, 0.5], ["S", "32e", 0.2596, 0.2596, 0.2596]], "relaxed_in": "r²SCAN", "starting_structure": "a measured one from the Crystallography Open Database", "slab": {"atoms": 70, "thickness_A": 17.7, "surface_cell": {"a": 7.07, "b": 10.0, "gamma": 90.0}}}, "values": {"surface_energy_J_per_m2": 1.15, "ionisation_energy_eV": 6.28, "electron_affinity_eV": 5.35, "ionisation_energy_hse06_eV": 6.63, "electron_affinity_hse06_eV": 4.95, "gap_at_face_eV": 0.41, "filled_surface_states_above_valence_top_eV": 0.52, "tensile_surface_stress_averaged_over_directions_N_per_m": -0.2, "outer_atoms_move_out_from_slab_middle_A": {"S": 0.03}, "moment_within_spheres_of_topmost_atoms_μB": {"Cr": 2.68}, "their_moment_within_spheres_in_the_crystal_μB": {"Cr": 2.77}}, "ground_state": {"method": "r²SCAN", "program": "dft", "energy_above_hull_meV_per_atom": 0, "magnetic_order": "ferromagnetic"}, "notes_on_the_results": {"notes": ["Another cut of this face, which the learned potential puts about as low or lower, wasn't calculated to the end or failed a check.", "The remaining notes are on the crystal's structure and ground state.", "The gap depends on the magnetic order: on the k-points of the final runs in r²SCAN, an order with opposed spins at +1.5 meV per Cr has a gap about 0.7 eV wider than the given order's.", "Without a U, the gap in r²SCAN of a compound with moments on an open d shell can be several times too narrow."]}, "run_times": {"this_property": ["The learned potential PET-OMat, first guess at the structure, which DFT may not use (14 atoms): 10 s on 4 vCPUs (AMD EPYC).", "The learned potential PET-OMat, screening and relaxations of candidate slabs, 4 runs: from 71 s (at most 96 atoms, 1 face) to 3.3 min (at most 200 atoms, 1 face) on 16 vCPUs (Intel Xeon), summing to 8.6 min.", "r²SCAN single point, 20 runs (spin-polarised): from 23 s (42 atoms, 6 k-points, cell with vacuum) to 8.3 min (112 atoms, 32 k-points, cell with vacuum) on 16 vCPUs (AMD EPYC), summing to 47 min.", "r²SCAN single point, 2 runs (14 atoms, spin-polarised): 26 s (112 k-points) and 27 s (96 k-points) on 4 vCPUs (AMD EPYC).", "r²SCAN single point, 2 runs (14 atoms, spin-polarised): 29 s (120 k-points) and 1.9 min (832 k-points) on 4 vCPUs.", "r²SCAN single point (28 atoms, 56 k-points, spin-polarised): 26 s on 16 vCPUs (AMD EPYC).", "r²SCAN single point (28 atoms, 480 k-points, spin-polarised): 8 s on one H100 GPU.", "r²SCAN relaxation in a fixed cell, 7 runs (spin-polarised, cell with vacuum): from 69 s (42 atoms, 12 k-points, 6 steps) to 5.9 min (112 atoms, 8 k-points, 6 steps) on 16 vCPUs (AMD EPYC), summing to 21 min.", "r²SCAN single point with band energies, 2 runs (bands at 14 k-points, spin-polarised, cell with vacuum): 1.9 min (70 atoms, 12 k-points) and 8.8 min (112 atoms, 8 k-points) on 16 vCPUs (AMD EPYC).", "r²SCAN single point with band energies, 2 runs (14 atoms, bands at 1 k-point, spin-polarised): 8 s (3×3×3 k-mesh) and 9 s (4×4×4 k-mesh) on 4 vCPUs (AMD EPYC).", "HSE06 single point with band energies (14 atoms, 3×3×3 k-mesh, bands at 1 k-point, spin-polarised): 18 s on 16 vCPUs (AMD EPYC).", "HSE06 single point, 3 runs (6 k-points, spin-polarised, cell with vacuum): from 4.5 min (42 atoms) to 20 min (84 atoms) on 16 vCPUs (AMD EPYC), summing to 35 min.", "Together these used 33 vCPU-hours and 8 s of an H100.", "These runs were for 6 cuts of its faces together."]}}